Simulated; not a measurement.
{"formula": "Ga2TeSe4", "space_group": "I4/m", "property": "large polarons", "method": {"name": "r²SCAN+rVV10, by Fröhlich's model and Feynman's solution of it, from the band masses, the Born charges and the vibrations at Γ, with the response to a field in r²SCAN", "program": "dft", "known_error": "In our tests on six simple semiconductors and halides, the electrons' coupling lay within 20% of the value that follows from measurements in five (listed by Devreese, arXiv:cond-mat/0004497) and was half of it in CuCl (whose measured phonon we took from memory), and holes, edges of d or f bands and compounds of Pb, Bi or Po weren't tested."}, "notes": ["Spin–orbit coupling is left out. Where an edge is made of the levels of Te or Se, other than s levels, it can change that carrier's mass severalfold, and the other values change with the mass.", "Masses are in electron masses, at the polar phonons' energy from each band edge, and α is the Fröhlich coupling. The model leaves out short-range forces, which can trap a carrier whatever its α.", "Here k is in the reciprocal vectors of the cell that is given.", "The remaining notes are on the crystal's structure and ground state.", "The gap in r²SCAN+rVV10 is typically 20 to 30% too narrow, by our tests."], "structure": {"cell": {"a": 7.509, "c": 6.402}, "sites": [["Ga", "4d", 0, 0.5, 0.25], ["Te", "2a", 0, 0, 0], ["Se", "8h", 0.1769, 0.3329, 0]], "relaxed_in": "r²SCAN+rVV10", "starting_structure": "a calculated one, made by putting other elements into a structure from the Materials Project or the Crystallography Open Database and relaxing it with the learned potential PET-OMat"}, "values": {"electron_frohlich_coupling": 0.646, "electron_polaron_binding_meV": 15, "electron_polaron_mass_m_e": 0.27, "hole_frohlich_coupling": 1.3, "hole_polaron_binding_meV": 31, "hole_polaron_mass_m_e": 1.2, "mean_longitudinal_polar_phonon_meV": 23}, "ground_state": {"method": "r²SCAN+rVV10", "program": "dft", "energy_above_hull_meV_per_atom": 0, "magnetic_order": "none"}, "notes_on_the_results": {"notes": ["ε∞ is 9.12 and ε₀ is 18.2, and 1/ε∞ − 1/ε₀, as a mean over directions, is 0.0528. The longitudinal polar modes that screen most lie between 17 and 33 meV.", "Electrons, at a point near k = (0.27, 0.16, 0): the conductivity mass is 0.24, and α uses ⟨√m⟩² = 0.25. Summed over the polar modes, α is 0.65, and with a mean phonon of 23 meV the length √(ħ/2mω) is 25.3 Å. The polaron is bound by 15.3 meV, and its mass is 0.27. Another valley at the zone-boundary point k = (1, 0, 0), 0.14 eV further from the gap, is left out.", "Holes, at a point near k = (0, 0, 0.5): the conductivity mass is 0.95, and α uses ⟨√m⟩² = 1.0. Summed over the polar modes, α is 1.30, and with a mean phonon of 23 meV the length √(ħ/2mω) is 12.7 Å. The polaron is bound by 30.9 meV, and its mass is 1.2."]}, "run_times": {"this_property": ["r²SCAN+rVV10 finite-difference Γ-point phonons with their ground state (7 atoms, 96 k-points): 23 s on 16 vCPUs (AMD EPYC).", "r²SCAN DFPT permittivity and Born charges with their ground state (7 atoms, 96 k-points, further k-points of its own for the field's response): 13 s on 16 vCPUs (AMD EPYC).", "r²SCAN+rVV10 single point with band energies (7 atoms, 45 k-points, bands at 197 k-points): 10 s on 16 vCPUs (AMD EPYC).", "r²SCAN+rVV10 single point with band energies, 4 runs (7 atoms, 45 k-points): from 6 s (bands at 1 k-point) to 25 s (bands at 98 k-points) on 4 vCPUs (Intel Xeon), summing to 49 s.", "Together these used 16 vCPU-minutes."]}}